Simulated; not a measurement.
{"formula": "BaSrCoF6", "space_group": "P-31c", "property": "effective masses", "method": {"name": "HSE06 without spin–orbit coupling or phonons, as the bare bands' conductivity masses, averaged over each edge's carriers at 300 K", "program": "dft"}, "notes": ["The remaining notes are on the crystal's structure and ground state.", "In our tests on five chlorides and bromides, the gap in r²SCAN with a U was up to 1.5 eV too narrow. We have tested no fluoride, whose gap may be several eV too narrow.", "r²SCAN+U can choose the wrong magnetic order, or give one to a crystal that really has none."], "caution": "Some of these results are doubtful; see the notes after them.", "structure": {"cell": {"a": 5.928, "c": 10.647}, "sites": [["Ba", "2b", 0, 0, 0], ["Sr", "2c", "1/3", "2/3", 0.25], ["Co", "2d", "2/3", "1/3", 0.25], ["F", "12i", 0.0438, 0.3783, 0.6428]], "relaxed_in": "r²SCAN+U (U = 2.3 eV on Co)", "starting_structure": "a calculated one from the Alexandria database"}, "values": {"electron_mass_mₑ": "over 50", "electron_density_of_states_mass_mₑ": 31, "effective_density_of_conduction_states_at_300_K_per_cm3": 4.4e+21, "hole_mass_mₑ": "over 50", "hole_density_of_states_mass_mₑ": 32, "effective_density_of_valence_states_at_300_K_per_cm3": 4.5e+21}, "ground_state": {"method": "r²SCAN+U", "program": "dft", "energy_above_hull_meV_per_atom": 108, "magnetic_order": "ferromagnetic", "kind_of_order_is_decided_in_this_method": false}, "notes_on_the_results": {"notes": ["Electrons at 300 K, from the DFT code's levels in HSE06, without spin–orbit coupling, which isn't set up here for magnets. The sums are on a k-mesh of 4,000 points, which is filled where there are carriers. HSE06's levels were found at 616 distinct points, and give a gap of 5.25 eV. The electrons lie in valleys at M.", "Over all their valleys, the conductivity mass is 350 mₑ in the ab plane and 350 along c, with a harmonic mean of 350. The density-of-states mass is 31.1 mₑ, and so the complexity factor is 0.0, which is that mass over the conductivity mass's harmonic mean in all three directions, both unrounded, to the power 3/2. Somewhere among the calculated states within 0.1 eV of the edge, the band meets the next of its spin.", "A mass over 50 mₑ is only rough.", "The electrons' edge is of the minority spin. The density-of-states mass is that of one band with both spins which would hold as many carriers. The masses are averaged over any magnetic domains, with the moments held in their order, which a real crystal may have lost at 300 K.", "Holes at 300 K, from the DFT code's levels in HSE06, without spin–orbit coupling, which isn't set up here for magnets. The sums are on a k-mesh of 1,440 points, which is filled where there are carriers. HSE06's levels were found at 312 distinct points, and give a gap of 5.25 eV. The holes lie in one valley at Γ.", "Over all their valleys, the conductivity mass is 230 mₑ in the ab plane and 150 along c, with a harmonic mean of 190. The density-of-states mass is 31.7 mₑ, and so the complexity factor is 0.1, which is that mass over the conductivity mass's harmonic mean in all three directions, both unrounded, to the power 3/2. Somewhere among the calculated states within 0.1 eV of the edge, the band meets the next of its spin.", "The holes' edge is of the minority spin. The density-of-states mass is that of one band with both spins which would hold as many carriers. The masses are averaged over any magnetic domains, with the moments held in their order, which a real crystal may have lost at 300 K.", "Real carriers in bands so narrow often hop as small polarons, which are left out.", "The remaining notes are on the crystal's structure and ground state.", "The magnetic order is undecided, since the lowest states are too close to rank with confidence."], "on_the_method": {"known_error": "We have no test on magnets or on bands so narrow, and in our tests on 15 crystals without moments and with gaps over 1 eV, HSE06's electron masses were typically 10% from the measured ones, while holes' are less sure."}}, "run_times": {"this_property": ["HSE06 single point with band energies, 53 runs (18 atoms, 32 k-points, spin-polarised): from 78 s (bands at 2 k-points) to 12 min (bands at 20 k-points) on 16 vCPUs, summing to 6.6 h."]}}